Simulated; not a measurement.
{"material": "amorphous Si₉₅Zn₅ oxide", "nominal_atomic_percent": {"O": 66.1, "Si": 32.2, "Zn": 1.69}, "how_its_cells_were_made": "The learned potential PET-MAD-S 1.6 cooled 6 melts of about 100 atoms (starting temperature 4400 to 4500 K) at 98 to 99 K/ps, with its pressure corrected to DFT's, to 45% of their starting temperature, and then to 300 K in a few ps. VASP, in r²SCAN+rVV10 without spin, then relaxed each glass's atoms and volume at 0 K. Springs kept the hot anions from pairing. So fast a quench leaves more disorder than a real glass has, and the composition may really crystallise or unmix.", "cell": "Number 2 of 6. One cell's values scatter about the glass's.", "atoms_in_the_cell": {"O": 67, "Si": 33, "Zn": 1}, "structure": {"method": "A learned potential's quench, last relaxed in r²SCAN+rVV10 by our DFT code.", "cubic_cell_side_angstrom": 11.515, "positions_angstrom": {"O": [[9.47, 3.71, 7.66], [10.37, 8.35, 5.12], [4.95, 2.46, 1.53], [3.17, 10.53, 8.33], [5.89, 7.89, 6.65], [6.81, 10.07, 4.79], [6.0, 1.87, 8.47], [3.39, 6.8, 2.44], [4.5, 6.45, 4.86], [5.45, 8.33, 3.3], [9.8, 3.98, 10.27], [8.76, 9.15, 0.06], [5.23, 2.44, 5.96], [2.7, 10.74, 11.03], [9.78, 7.47, 1.87], [0.54, 3.82, 8.04], [2.76, 4.84, 8.88], [7.89, 10.73, 7.17], [1.75, 8.29, 3.76], [3.52, 1.56, 7.79], [7.14, 8.82, 8.8], [7.68, 2.55, 1.87], [6.96, 11.27, 9.64], [5.13, 5.94, 9.59], [11.05, 8.57, 7.68], [6.51, 1.91, 11.08], [7.37, 7.02, 0.88], [11.11, 5.69, 3.38], [11.24, 4.27, 5.64], [6.92, 3.37, 4.18], [7.4, 1.05, 5.34], [5.45, 1.14, 3.66], [2.9, 1.64, 3.18], [2.57, 10.74, 4.17], [1.49, 11.43, 1.86], [7.35, 6.27, 8.18], [4.09, 11.43, 1.65], [1.25, 9.26, 6.01], [9.29, 5.86, 5.23], [5.24, 4.64, 7.64], [0.64, 6.42, 8.8], [3.63, 6.78, 7.37], [2.68, 9.08, 1.44], [11.06, 10.56, 11.29], [11.2, 2.52, 0.5], [8.51, 1.85, 9.34], [7.74, 9.24, 2.35], [10.75, 10.81, 6.07], [6.45, 4.43, 0.52], [5.68, 5.79, 2.58], [10.93, 1.86, 6.54], [0.85, 4.43, 10.56], [1.62, 0.46, 6.47], [9.35, 10.25, 9.3], [8.11, 5.06, 2.44], [1.31, 0.24, 9.1], [1.49, 8.89, 9.47], [10.69, 5.15, 0.88], [9.54, 3.53, 3.82], [7.81, 7.67, 4.29], [0.47, 0.84, 4.23], [10.67, 8.14, 10.21], [3.71, 8.81, 5.58], [8.51, 7.96, 6.75], [7.35, 4.09, 9.35], [5.44, 11.49, 6.68], [0.87, 7.1, 1.57]], "Si": [[7.18, 7.74, 7.61], [1.16, 4.91, 9.06], [4.42, 7.48, 6.13], [2.35, 9.29, 4.87], [7.85, 10.28, 8.73], [0.23, 7.97, 9.01], [6.98, 1.37, 9.64], [6.92, 8.88, 3.7], [0.14, 0.62, 5.83], [2.76, 10.65, 1.12], [6.24, 2.04, 4.76], [11.02, 3.96, 11.35], [10.97, 6.36, 1.9], [2.14, 7.8, 2.27], [6.89, 11.15, 5.98], [2.12, 10.36, 9.59], [8.1, 3.58, 3.08], [6.34, 5.17, 8.75], [8.43, 8.2, 1.31], [4.35, 1.3, 2.49], [11.17, 9.24, 6.22], [4.75, 6.85, 3.31], [4.07, 5.57, 8.36], [5.04, 1.47, 7.24], [10.91, 3.42, 6.97], [1.81, 0.45, 3.4], [6.4, 2.83, 0.86], [8.83, 3.43, 9.13], [9.99, 9.57, 10.63], [6.89, 5.63, 1.54], [2.41, 0.4, 7.85], [9.03, 7.44, 5.32], [10.29, 4.84, 4.47]], "Zn": [[11.24, 0.78, 0.13]]}}, "density": {"method": "The volume that VASP's r²SCAN+rVV10 gave after the learned potential's quench.", "known_error": "It was 4% from the measured density (root mean square) in 45 oxide glasses and dense films.", "g_per_cm3": 2.24}, "thermal_conductivity": {"method": "Calculated by the harmonic theory of Allen and Feldman, in r²SCAN+rVV10 without spin, by our plane-wave PAW DFT code. That relaxed the cell's atoms again at its volume, to 0.003 eV/Å, and found its force constants by perturbation theory, at 500 eV and Γ. They were interpolated to 4×4×4 wavevectors, with the long-ranged forces of the Born charges. A mode's diffusivity sums its couplings to the others by the heat flux, and we gave that sum's delta function a Gaussian's standard deviation of 1.5 meV, which is four spacings of the lower half of the modes. The modes have Bose–Einstein statistics, and the structure is frozen at every temperature. Anharmonicity, the long free paths of sound waves, any electrons' heat and a film's interfaces are left out.", "known_error": "It usually reads low, and it failed its check on films. For about 55 bulk oxide glasses at room temperature, it gave a median 0.8 of the measured value, and 0.65 to 1.1 for eight in ten. About a quarter of those were measured as diffusivities, which we multiplied by our own heat capacities. For 19 oxide and nitride films the median was 0.8 too, but that range was 0.5 to 1.6, and it predicted the changes between one laboratory's films no better than assuming none. In–Zn and In–Ga–Zn oxides read 0.45 to 0.75, and no oxide of Hf or Zr could be checked. Other temperatures are nearly unchecked, and the cold values can be much lower still, as Si₃N₄'s was at 100 K.", "at_300_k_w_per_m_k": 0.886, "along_x_y_and_z_at_300_k_w_per_m_k": [0.856, 0.88, 0.921], "by_temperature_w_per_m_k": {"100 K": 0.438, "150 K": 0.609, "200 K": 0.73, "250 K": 0.818, "300 K": 0.886, "400 K": 0.979, "500 K": 1.04, "600 K": 1.08}}, "dielectric_response": {"method": "Perturbation theory in r²SCAN+rVV10 by our DFT code, on a shifted 2×2×2 mesh, with the ions' part from the harmonic modes at Γ. One soft mode can dominate that part in a cell.", "known_error": "These weren't themselves checked against measurements. In 356 oxide cells both constants were a median 2% above those of a method in VASP, whose static constant erred by about 25% against measured oxides. That one was 1.6 to 1.8 times too high for five of nine films with much La or Zr, and only 0.4 to 0.6 of the four highest measured constants, those of Nb₂O₅, SrTa₂O₆, LaLuO₃ and a bismuth borate.", "electronic_dielectric_constant": 2.14, "static_dielectric_constant": 3.97, "mean_born_charges_e": {"O": -1.59, "Si": 3.17, "Zn": 1.76}}, "run_times": ["r²SCAN+rVV10 relaxation, perturbation theory with a field and Allen–Feldman sums in our DFT code (101 atoms): 562 s on 16 vCPUs (AMD EPYC)."]}